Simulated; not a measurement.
{"formula": "Ti2Ir3Al2", "space_group": "R-3m", "property": "optical response and colour of a metal", "method": {"name": "r²SCAN", "program": "dft", "known_error": "In our tests on 21 metals, its reflectance near 633 nm missed the measured one by 4 percentage points in the median, but by 19 to 28 in copper, TiN and AuAl₂, and in an earlier test by 38 in VN."}, "notes": ["The spectrum is that of independent particles, without local fields or spin–orbit coupling. The free electrons' damping isn't calculated, but taken as 0.1 eV. The transitions between bands are smeared by 0.1 eV, and their lifetimes, which would smooth peaks and dips, are left out.", "A reflectance is a flat surface's at normal incidence, and the colour is that of its mirror reflection in daylight. They and ε are means over polarisations. The film is free-standing and has that mean ε, and the sunlight is AM1.5G. The sphere is far smaller than the wavelength, and a value for a range is a mean over photon energy. The dip is the lowest clear local minimum from 390 to 750 nm, and its place is only rough.", "The lowest plasmon is taken as the first energy at which ε₁ rises through zero with an ε₂ under 2, or under 5 if that zero is sharp. The strongest peak of energy loss can lie far higher. Over 8 eV ε₁ often grazes zero, so the plasmon can be many eV wide, and another zero could have counted. Its energy hasn't been tested against measurement."], "values": {"unscreened_plasma_energy_of_free_electrons_eV": 3.33, "least_unscreened_plasma_energy_over_polarisations_eV": 3.18, "polarisation_of_plasmon_and_onset": "none, as they are those of the mean ε", "lowest_plasmon_eV": 19.48, "interband_onset_eV": null, "reflectance_percent": {"450 nm": 49, "550 nm": 47, "633 nm": 49, "650 nm": 49}, "permittivity_at_633_nm": {"ε1": 11, "ε2": 20}, "dip_in_reflectance": {"wavelength_nm": 510, "reflectance_percent": 46}, "interband_ε2": {"0.5 eV": 30, "0.75 eV": 12, "1 eV": 9.6, "1.25 eV": 13, "1.5 eV": 20, "2 eV": 19, "3 eV": 20, "5 eV": 11}, "colour_CIELAB": {"L*": 74, "a*": 2, "b*": -1, "C*": 2}, "sunlight_absorbed_by_an_opaque_piece_percent": 51, "daylight_through_a_10_nm_film_percent": 23, "width_of_hyperbolic_range_eV": 0.0, "absorption_of_a_small_sphere_in_water_um2_per_um3": {"400 to 700 nm": 9.0, "700 to 1350 nm": 3.4}, "mean_interband_ε2_from_800_to_2500_nm": 14}, "structure": {"cell": {"a": 4.243, "c": 20.949}, "sites": [["Ti", "6c", 0, 0, 0.1268], ["Ir", "3a", 0, 0, 0], ["Ir", "6c", 0, 0, 0.2492], ["Al", "6c", 0, 0, 0.3794]], "relaxed_in": "r²SCAN", "starting_structure": "a calculated one from the Alexandria database"}, "ground_state": {"method": "r²SCAN", "program": "dft", "energy_above_hull_meV_per_atom": 75, "magnetic_order": "none"}, "notes_on_the_results": {"notes": ["The free electrons' plasma energy is 3.33 eV (3.4 across c and 3.2 along c). The mean ε₁ first rises through zero at 0.79 eV, but with an ε₂ of 13 that is too damped to count as a plasmon. The lowest zero that is sharp, or has little loss, is the plasmon at 19.48 eV.", "Up to 8 eV, the mean ε₂ of the transitions between bands has local peaks of 23 at 1.6 eV and 22 at 3.2 eV. It is already over 1 at 0.3 eV, the lowest energy that is looked at, so no onset is given. A clear window, in which it stays under 1 just above the plasmon, is looked for only where the plasmon lies under 5 eV.", "At 633 nm, depending on the polarisation, it reflects 50% across c and 47% along c, a contrast of 2 points by the unrounded values.", "Between 0.5 and 5 eV, a small sphere of it in water absorbs with its most prominent peak at 0.80 eV, where its cross-section for each volume is 4.7 μm² per μm³ and ε is −2.3 + 16i for the polarisation that absorbs most. By 5 eV that cross-section has risen further, to 43. The sphere's plasmon needs ε₁ near −3.5 and a small ε₂.", "From 3.35 eV to 4.03 eV, ε₁ is negative for one polarisation and positive for another, and that is the widest of several such stretches. But to count as hyperbolic it has to be larger in size than ε₂ in both, and no such range is 0.05 eV wide. Within that stretch it comes nearest at 3.56 eV, where ε is −3.1 + 17i across c and 8.3 + 21i along c."]}, "run_times": {"this_property": ["r²SCAN single point with independent-particle optics (7 atoms, 500 k-points, 100 bands, k·p interpolation between the k-points): 55 s on 4 vCPUs (AMD EPYC)."]}}